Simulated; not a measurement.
{"formula": "Y3Se", "space_group": "R-3m", "property": "Bader charges", "method": {"name": "r²SCAN+rVV10, with Bader's analysis of the density", "program": "our DFT code", "known_error": "In our tests on over 100 crystals, our DFT code's and VASP's mean charges of an element differed by 0.01 e in the median, and by about 0.3 e at most, in perchlorates, where our DFT code's match a calculation with all the electrons."}, "notes": ["A Bader charge is not an oxidation state: in a salt it's usually smaller, and in an alloy it also counts how the atoms share the space.", "Our own script averages the atoms' charges, and gives any maximum of the density on a bond between two like atoms of a non-metal or metalloid to those atoms.", "Electrons between the atoms, as in an electride, count as an atom's unless the density has a maximum there.", "The remaining notes are on the crystal's structure and ground state.", "r²SCAN+rVV10 can give a metal moments that are too large, or that the real one lacks, and can choose the wrong order."], "caution": "Some of these results are doubtful; see the notes after them.", "values": {"mean_charges_e": {"Y": null, "Se": -1.56}, "mean_basin_volumes_Å3": {"Y": 28.5, "Se": 29.8}, "electrons_outside_the_atoms_per_formula_unit": null}, "structure": {"cell": {"a": 3.793, "c": 28.628}, "sites": [["Y", "3a", 0, 0, 0], ["Y", "6c", 0, 0, 0.2317], ["Se", "3b", 0, 0, 0.5]], "relaxed_in": "r²SCAN+rVV10", "starting_structure": "a calculated one from the Alexandria database"}, "ground_state": {"method": "r²SCAN+rVV10", "program": "our DFT code", "energy_above_hull_meV_per_atom": 42, "magnetic_order": "antiferromagnetic"}, "notes_on_the_results": {"notes": ["The density has maxima away from the nuclei, whose 0.34 electrons per formula unit belong to no atom.", "Some are so faint that a small change of the density could remove them. Y has +0.63 e with them and about +0.52 without, so its charge is not settled.", "The basins leave out 3% of the cell, where the density is under 0.001 electrons per bohr³ or belongs to no atom."]}, "run_times": {"this_property": ["Our DFT code, r²SCAN+rVV10 single point with Bader charges (8 atoms, 392 k-points, spin-polarised): 32 s on 16 vCPUs (AMD EPYC)."]}}